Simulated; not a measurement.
{"formula": "KNa2Bi", "space_group": "Fm-3m", "property": "relaxed structure and formation energy", "method": {"name": "r²SCAN+rVV10", "program": "our DFT code"}, "notes": ["A learned potential took the relaxation's first steps, and DFT finished it. No distortion of lower symmetry was looked for, except any that an order of spins or orbitals brings, so the crystal may be unstable against one.", "The values with spin–orbit coupling rest on a further run, with no atom moved. All the others leave it out. In our tests on six compounds, our DFT code and VASP differed by 0.01 eV per atom on average in the coupling's effect on the formation energy.", "The hull is built from a list of measured and predicted phases of these elements, in the same method. Most of those were relaxed by a learned potential and then loosely by DFT, which in a few left the potential's cell as it was.", "Without spin–orbit coupling, which lowers free atoms of Tl, Pb, Bi and Po, the cohesive energy is too high.", "The formation energy is relative to bcc K, bcc Na and rhombohedral Bi.", "Our list of phases has no other structure of this formula, so none was compared.", "The relaxed crystal is itself among the listed phases, one from the Materials Project.", "Its two gaps alone don't show whether spin–orbit coupling has inverted the bands.", "Without spin–orbit coupling, the gap in r²SCAN+rVV10 of a compound of Pb, Bi or Po can be far wider than the real one, as it is in PbTe and Bi₂Te₃.", "With spin–orbit coupling a gap in r²SCAN+rVV10 is usually too narrow, unless the bands are inverted, so it needn't be nearer the real one than the gap without."], "caution": "Some of these results are doubtful; see the notes after them.", "values": {"formation_energy_eV_per_atom": -0.53, "energy_above_hull_meV_per_atom": 0, "cohesive_energy_eV_per_atom": 1.96, "band_gap_eV": 0.6, "gap_is_direct": true, "least_direct_gap_eV": 0.6, "density_g_per_cm3": 4.1, "volume_Å3_per_atom": 29.78, "magnetic_order": "none", "formation_energy_with_spin_orbit_eV_per_atom": -0.512, "band_gap_with_spin_orbit_eV": 0.11, "least_direct_gap_with_spin_orbit_eV": 0.11, "dimensions_of_bonding": 3, "is_polar": false, "nearest_neighbours_Å": {"K–Na": 3.38, "Na–Bi": 3.38}, "neighbours": {"K": "8 Na at 3.38 Å and 6 Bi at 3.91 Å", "Na": "4 Bi at 3.38 Å, 4 K at 3.38 Å and 6 Na at 3.91 Å", "Bi": "8 Na at 3.38 Å and 6 K at 3.91 Å"}, "lowest_mixture_of_other_formulas": [{"formula": "Na3Bi", "space_group": "P6_3/mmc", "share_of_atoms": 0.5, "formation_energy_eV_per_atom": -0.495, "structure_is_from": "the Materials Project"}, {"formula": "K2NaBi", "space_group": "P6_3/mmc", "share_of_atoms": 0.5, "formation_energy_eV_per_atom": -0.528, "structure_is_by_analogy": true}], "energy_above_that_mixture_meV_per_atom": -19}, "structure": {"cell": {"a": 7.811}, "sites": [["K", "4a", 0, 0, 0], ["Na", "8c", 0.25, 0.25, 0.25], ["Bi", "4b", 0.5, 0.5, 0.5]], "relaxed_in": "r²SCAN+rVV10", "before_relaxation": {"source": "a calculated one from the Materials Project", "space_group": "Fm-3m", "cell": {"a": 7.874}, "sites": [["K", "4a", 0, 0, 0], ["Na", "8c", 0.25, 0.25, 0.25], ["Bi", "4b", 0.5, 0.5, 0.5]]}}, "notes_on_the_results": {"notes": ["With a gap as narrow as this crystal's, r²SCAN+rVV10 can put the wrong valley lowest, as it does in Ge.", "No moments survive from a start with parallel spins.", "The band gap is direct, at Γ."], "on_the_method": {"known_error": "On compounds with a large volume per atom in our tests, it missed measured formation enthalpies by 0.06 eV per atom and volumes by 1.7% on average. Its competing phases and elements may have used any of our builds. Put on one zero, their energies agreed within 0.13 meV per atom in nine of ten, but about one magnetic run in fifty ended in another state."}}, "run_times": {"relaxation_and_ground_state": ["Our DFT code, r²SCAN+rVV10 single point, 3 runs (4 atoms): from 2 s (7×7×7 k-mesh) to 4 s (5×5×5 k-mesh) on 4 vCPUs, summing to 9 s.", "Our DFT code, r²SCAN+rVV10 relaxation (4 atoms, 6×6×6 k-mesh, 4 steps): 8 s on 4 vCPUs (Intel Xeon).", "Our DFT code, r²SCAN+rVV10 single point with band energies, 2 runs (4 atoms, 6×6×6 k-mesh): 4 s (bands at 2 k-points) and 6 s (bands at 45 k-points) on 4 vCPUs (Intel Xeon).", "Our DFT code, r²SCAN+rVV10+SOC single point with band energies (4 atoms, 5×5×5 k-mesh, bands at 6 k-points): 9 s on 4 vCPUs (Intel Xeon).", "Our DFT code, r²SCAN+rVV10+SOC single point with band energies (4 atoms, 5×5×5 k-mesh, with a search for the band edges over many further k-points): 4 s on 16 vCPUs (Intel Xeon).", "Together these used 3.5 vCPU-minutes."]}}